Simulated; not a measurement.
{"formula": "Ca2Cu2Zn", "space_group": "Immm", "property": "orbital make-up of the electronic states", "method": {"name": "r²SCAN, with Löwdin's projections of the states", "program": "our DFT code", "known_error": "In our tests on 61 crystals, our DFT code and VASP agreed within 0.05 eV on a centre and 1 point on a share nine times in ten, but another choice of orbitals often changes a share by 10 to 60% of itself, and typically moves a centre by 0.1 eV, or by 0.3 for an early metal's d and 0.7 for a metal's p."}, "notes": ["Our DFT code projects the states on free atoms' orbitals, made orthogonal by Löwdin's method, and our own script averages over energy, so counts and shares are approximate.", "A shell's centre is the mean energy of the middle 80% of its filled states, over all its element's atoms, and its marks are the means around their 10% and 90% points. Its count includes its share of the bonds, so a formally empty shell has one too.", "In our tests against measurement (in arXiv:1505.05245 and arXiv:2007.11150), r²SCAN put the d states of Zn and Cd 1.6 to 3.2 eV too high.", "Energies are from the Fermi level, and states are counted down to −12 eV, or −17 for Zn 3d. A shell may have gaps between its marks, so its centre is a mean and needn't be a level. Weight in a distant band can pull a mark far out, and the centre too.", "Densities of states are of both spins, and are converged to about 5%, except beside narrow peaks and in dips. Those at the Fermi level are averaged over about 0.1 eV, so beside a steep edge they take in its tail.", "The empty d shell of Ca is projected on for the shares, and not for the counts.", "The d shell of Ca is wide enough to take in part of the neighbours' states, so its weight at the Fermi level can be too high."], "caution": "Some of these results are doubtful; see the notes after them.", "values": {"filled_shells": {"Cu 3d": {"electrons_per_atom": 9.8, "centre_eV": -3.07, "lower_mark_eV": -3.6, "upper_mark_eV": -2.5}, "Zn 3d": {"electrons_per_atom": 10.0, "centre_eV": -7.28, "lower_mark_eV": -7.4, "upper_mark_eV": -7.2}}, "states_at_the_fermi_level_per_eV_per_atom": 0.57, "mean_states_per_eV_per_atom_in_ranges_from_the_fermi_level": {"−1.5 to 0 eV": 0.41, "−0.3 to 0 eV": 0.55, "0 to 0.3 eV": 0.59, "0 to 1.5 eV": 0.59}, "shares_at_the_fermi_level_percent": {"Ca 3d": 42, "Cu 3d": 7, "the rest": 51}, "states_at_the_fermi_level_per_eV_per_atom_of_its_element": {"Ca 3d": 0.6, "Cu 3d": 0.094, "Zn 3d": 0.006}}, "structure": {"cell": {"a": 4.254, "b": 5.37, "c": 9.052}, "sites": [["Ca", "4i", 0, 0, 0.307], ["Cu", "4g", 0, 0.2474, 0], ["Zn", "2b", 0, 0.5, 0.5]], "relaxed_in": "r²SCAN", "starting_structure": "a calculated one from the Alexandria database"}, "ground_state": {"method": "r²SCAN", "program": "our DFT code", "energy_above_hull_meV_per_atom": 2, "magnetic_order": "none"}, "notes_on_the_results": {"notes": ["Within 1.5 eV of the Fermi level the density of states, per eV and atom and averaged over about 0.1 eV, is highest (0.71) at +1.25 eV. Within 1.5 eV of the Fermi level it is lowest (0.29) at the lower end of that range.", "The rest of the states lies in shells that aren't named, such as most elements' outer s, or in no orbital, as between the atoms. At the Fermi level it is so large that the named shells are a poor description. Most metals' empty p shells aren't projected on, so their neighbours' counts and shares take in part of that weight."]}, "run_times": {"this_property": ["Our DFT code, r²SCAN single point with density of states, 2 runs (5 atoms, 9×9×9 k-mesh, 17×17×17 k-mesh for the density of states): 18 to 20 s each on 16 vCPUs (AMD EPYC).", "Of these, the runs added for the analysis of the shells (methods run: r²SCAN) used 5.3 vCPU-minutes.", "Of these, the runs added for the analysis of the Fermi level (methods run: r²SCAN) used 4.8 vCPU-minutes.", "A calculation may also rest on runs that weren't added for it."]}}